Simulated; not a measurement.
{"material": "amorphous Hf₀.₇Ga₀.₃O₁.₈₅ on In₂AsP", "family": "amorphous insulators on silicon, germanium and other cubic channels", "design": {"channel": "In2AsP", "host": "Hf", "guest": "Ga", "share": 0.3, "nitrogen": 0}, "what": "band alignment of amorphous Hf₀.₇Ga₀.₃O₁.₈₅ and In₂AsP(001), as the mean of 10 stacks", "method": "A stack is periodic, with two abrupt interfaces on In₂AsP(001), and has no native oxide, interlayer, hydrogen or fixed charge. Both of the channel's faces end in In. The insulator has just enough extra anions to take the electrons of the faces' cut bonds. The channel is an unstrained, ordered cell of eight atoms, and not a random alloy. The insulator was melted and quenched between the faces by the learned potential PET-MAD, with every mass set to 25 u, under restraints that keep the channel whole, its back bonds free of anions, the anions apart and the film unpolarised. Then r²SCAN relaxed it for up to about eight steps at one k-point, with the channel's inner planes held, and lined up the two sides by the potentials at their atoms. The insulator's edges are medians over 6 cells of the glass alone, which PET-MAD quenched and r²SCAN relaxed. They are from PBE0 with 1/ε∞ of exact exchange, in one snapshot of PET-MAD's zero-point and 300 K vibrations. The channel's edges are HSE06's at r²SCAN's lattice, with the valence edge raised as spin–orbit coupling raises r²SCAN's. The code is our DFT code, but for the channel's lattice and spin–orbit shift and the glass's ε∞, which are VASP's. The optical permittivity is from r²SCAN in VASP.", "check_against_measurements": {"summary": "This method failed its check, against internal photoemission from one group on 12 channels and photoemission from seven groups on silicon. Between channels, a change in the insulator's conduction edge over the channel's valence edge was 0.68 eV off (root mean square), where 0.5 was allowed and predicting no change gives 0.70. A change of insulator was 0.69 eV off for electrons, against 0.64, and 0.87 for holes, against 0.92. Without silica, both were about twice as far off as predicting no change. Against internal photoemission, the conduction edges of insulators other than silica lay 0.5 eV too low on silicon, on average, and 0.5 eV too high on germanium. Barriers for holes were 0.7 eV too high on average, and Al₂O₃'s and HfO₂'s on silicon 0.9 to 2.3 eV too high. Nine of the alloy channels weren't compared, SiGe among them. The channel's gap, which the barrier for electrons subtracts, is unchecked, as are the density, the permittivity and the bonds.", "properties": {}}, "caveats": ["The potential feels no long-range field, and it sets where the ions near the interface end up, and so the interface's dipole. Melting eight pairs again in r²SCAN moved their mean barriers by up to 0.7 eV, and the standard errors leave that out.", "A stack has a gap if r²SCAN gives it over 0.3 eV at its one k-point. The others are averaged in, and the mean is unsound if they are the majority.", "By our own rule, a cell is partly crystallised if its cations' strongest Bragg peak is over half a perfect crystal's. Glassy ones have 0.15 to 0.4 of it, and some lie between.", "The hybrid's gaps of these glasses can miss those of real films by about 2 eV either way. Silica's is 9.9 eV against a measured 8.9 (Afanas'ev and Stesmans, 2000)."], "percent_of_stacks_with_a_gap": 100.0, "channel_gap_ev": 0.743, "values": {"electron_barrier_ev": 2.627, "hole_barrier_ev": 2.598, "insulator_gap_ev": 5.968, "density_g_cm3": 7.637, "optical_permittivity": 3.803}, "standard_errors_of_sampling": {"electron_barrier_ev": 0.081, "hole_barrier_ev": 0.083, "insulator_gap_ev": 0.044, "density_g_cm3": 0.158, "optical_permittivity": 0.073}, "standard_deviation_between_stacks_ev": 0.176, "with_the_glass_edges_from": {"r2scan": {"electron_barrier_ev": 1.931, "hole_barrier_ev": 1.57}, "hse06": {"electron_barrier_ev": 2.296, "hole_barrier_ev": 2.291}, "dielectric_dependent_pbe0_at_rest": {"electron_barrier_ev": 2.686, "hole_barrier_ev": 2.763}}, "partly_crystallised_but_counted_with_the_rest": {"stacks": "0 of 10", "cells_of_the_glass": "0 of 6"}, "definitions": "The barrier for holes is the channel's valence edge less the insulator's, and that for electrons is the insulator's conduction edge less the channel's. By our own rule, the glass's valence edge passes over one filled level for every 20 anions, which in oxides usually puts it 0.2 to 0.7 eV under the highest, and with nitrogen can put it further. Its conduction edge passes over up to as many empty levels that are spread over fewer than ten atoms.", "run_times": ["r²SCAN and HSE06 on the channel's crystal in our DFT code (8 atoms): 118 s on 16 vCPUs (AMD EPYC).", "melt, quench and vibrations of the glass with PET-MAD, 6 runs (114 atoms): 1,248 to 3,515 s each on 4 vCPUs (AMD EPYC, Intel Xeon).", "r²SCAN relaxation of the glass in our DFT code, 6 runs (114 atoms): 141 to 385 s each on 16 vCPUs (AMD EPYC).", "levels of the glass in our DFT code, once with HSE06 and twice with dielectric-dependent PBE0, 6 runs (114 atoms): 635 to 1,113 s each on 16 vCPUs (AMD EPYC, Intel Xeon).", "melt and quench of the insulator on the channel with PET-MAD, 10 runs (251 atoms): 736 to 4,495 s each on 16 vCPUs (AMD EPYC, Intel Xeon).", "r²SCAN relaxation of the stack in our DFT code, 10 runs (251 atoms): 392 to 1,135 s each on 16 vCPUs (AMD EPYC, Intel Xeon)."]}